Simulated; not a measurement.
{"formula": "CrNi3Rh12", "space_group": "P4/mmm", "property": "electric field gradients and quadrupole couplings", "method": {"name": "r²SCAN", "program": "our DFT code", "known_error": "In our tests on 74 crystals, none a known magnet or with a U, 83 quadrupole couplings lay typically 10% from the measured ones, but small ones can be far off, and in four salts with nearly degenerate d orbitals Fe's Mössbauer splittings were mostly 1.6 to 3 times too large."}, "notes": ["The gradients are for atoms at rest. Vzz is the tensor's principal value of largest size. A coupling is the size of eQVzz/h, for the isotope's tabulated quadrupole moment Q (Stone, IAEA, INDC(NDS)-0833, 2021). A site's number counts its element's sites in the structure's order.", "The gradients are those of the magnetic state, whose order, uneven filling of the orbitals or slight distortion can give a site a gradient or an asymmetry that the structure's symmetry forbids. Where it makes a site's atoms differ, the largest is given. An NQR line leaves out the hyperfine field of that order, which would split it.", "The remaining notes are on the crystal's structure and ground state.", "r²SCAN puts the magnetic metals Cr, Fe and Co too low in energy beside many of their compounds, so one that has been made can seem unstable, most of all where that element is among its competing phases.", "r²SCAN can give a metal moments that are too large, or that the real one lacks, and can choose the wrong order."], "caution": "Some of these results are doubtful; see the notes after them.", "values": {"sites": {"Cr": {"Vzz_1e21_V_per_m2": -0.38, "asymmetry": 0.0, "Vzz_axis": "along c", "isotope": "53Cr", "quadrupole_coupling_size_MHz": 1.37, "highest_NQR_line_MHz": 0.686}, "Ni1": {"Vzz_1e21_V_per_m2": null}, "Ni2": {"Vzz_1e21_V_per_m2": -0.03}, "Rh1": {"Vzz_1e21_V_per_m2": -2.71, "asymmetry": 0.0}, "Rh2": {"Vzz_1e21_V_per_m2": null}, "Rh3": {"Vzz_1e21_V_per_m2": null}, "Rh4": {"Vzz_1e21_V_per_m2": -1.38, "asymmetry": 0.22}, "Rh5": {"Vzz_1e21_V_per_m2": null}}}, "structure": {"cell": {"a": 3.756, "c": 15.012}, "sites": [["Cr", "1a", 0, 0, 0], ["Ni", "1b", 0, 0, 0.5], ["Ni", "2g", 0, 0, 0.2522], ["Rh", "1c", 0.5, 0.5, 0], ["Rh", "1d", 0.5, 0.5, 0.5], ["Rh", "2h", 0.5, 0.5, 0.2504], ["Rh", "4i", 0, 0.5, 0.1261], ["Rh", "4i", 0, 0.5, 0.3756]], "relaxed_in": "r²SCAN", "starting_structure": "a calculated one from the Alexandria database"}, "ground_state": {"method": "r²SCAN", "program": "our DFT code", "energy_above_hull_meV_per_atom": 13, "magnetic_order": "ferrimagnetic"}, "notes_on_the_results": {"notes": ["In 10²¹ V/m², Vzz comes out as −0.24 (asymmetry 0.00) at Ni1, +0.12 (asymmetry 0.00) at Rh2, +0.01 (asymmetry 0.00) at Rh3 and +0.11 (asymmetry 0.80) at Rh5. That isn't given as a value, since it changes much with the k-points.", "By Löwdin's projections, Cr's d orbitals hold 4.91 electrons, and dxy + dx²−y² − (dxz + dyz)/2 − dz² is −0.01, with z along the axis of Vzz. These counts move charge from anions to cations, so they compare only between sites with like neighbours, and to about 0.03 electron. A positive imbalance makes Vzz more positive, but uneven p orbitals, which aren't counted, often outweigh it.", "The gradient at Ni2 is less sure than the known error says. In our repeats of gradients over 0.3 × 10²¹ V/m² that passed our other checks, our DFT code's and VASP's sizes differed by over a quarter at 17 of 48 sites of Ni and 12 of 44 of Ir, against 4% of all others.", "At Ni2, Rh1 and Rh4, a coarser mesh of k-points may change the gradient by up to a quarter, or by 0.04 × 10²¹ V/m² where it is small.", "At Ni2 the asymmetry comes out as 0.00, and 61Ni's coupling and highest NQR line as 0.128 and 0.064 MHz. Only Vzz is given as a value, and it shows only that the gradient is near zero, since in a metal so small a one may be mostly the k-mesh's noise.", "Where the asymmetry is near 1, Vzz's sign and axis say little."]}, "run_times": {"this_property": ["Our DFT code, r²SCAN single point with electric field gradients, 2 runs (16 atoms, spin-polarised): 72 s (864 k-points) and 73 s (400 k-points) on 16 vCPUs (Intel Xeon).", "Our DFT code, r²SCAN single point (16 atoms, 972 k-points, spin-polarised): 2.7 min on 16 vCPUs (Intel Xeon).", "Together these used 82 vCPU-minutes."]}}